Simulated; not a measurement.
{"formula": "Pd6AuSn2", "space_group": "C2/m", "property": "Mössbauer parameters", "of": {"nucleus": "197Au"}, "method": {"name": "r²SCAN", "program": "dft", "known_error": "Those of linear gold(I) were 11 to 38% too small, and those of square-planar gold(III) up to 1.9 mm/s off, most of all where the measured one is near zero."}, "notes": ["Spin–orbit coupling is left out, which can move the gradients at and beside Au and Sn. In our tests it moved some heavy elements' by next to nothing, and Bi's in Bi₂Se₃ by over half."], "values": {"sites": {"Au": {"isomer_shift_mm_per_s": null, "quadrupole_splitting_mm_per_s": -0.31, "Vzz_1e21_V_per_m2": -2.71, "asymmetry": 0.75, "Vzz_axis": "at 14° to its shortest bond (to Pd)"}}}, "structure": {"cell": {"a": 7.615, "b": 4.635, "c": 8.349, "beta": 94.33}, "sites": [["Pd", "4i", 0.0011, 0, 0.3292], ["Pd", "4i", 0.3305, 0, 0.5529], ["Pd", "4i", 0.3331, 0, 0.8922], ["Au", "2a", 0, 0, 0], ["Sn", "4i", 0.3383, 0, 0.2365]], "relaxed_in": "r²SCAN", "starting_structure": "a calculated one from the Alexandria database"}, "ground_state": {"method": "r²SCAN", "program": "dft", "energy_above_hull_meV_per_atom": 58, "magnetic_order": "none"}, "notes_on_the_results": {"notes": ["The parameters are for atoms at rest. Velocities are for the γ ray of 77.3 keV. The splitting has the sign of eQVzz, for the ground level's tabulated quadrupole moment Q of +547 mb (Stone, IAEA, INDC(NDS)-0833, 2021).", "At Au the isomer shift comes out as +0.47 mm/s.", "By Löwdin's projections in the DFT code, Au's d orbitals hold 9.72 electrons, and dxy + dx²−y² − (dxz + dyz)/2 − dz² is 0.00, with z along the axis of Vzz. These counts move charge from anions to cations, so they compare only between sites with like neighbours, and to about 0.03 electron. A positive imbalance makes Vzz more positive, but uneven p orbitals, which aren't counted, often outweigh it.", "The isomer shift is against a source in Pt, from the density at the nucleus by a straight line that is fitted to the measured shifts of 12 sites. It misses those by nearly a fifth of their range, so the shift isn't given as a value."]}, "run_times": {"this_property": ["r²SCAN single point with electric field gradients (9 atoms, 2,625 k-points): 24 s on 16 vCPUs (AMD EPYC).", "r²SCAN single point with electric field gradients on a coarser k-mesh as a check (9 atoms, 1,296 k-points): 2.0 min on 4 vCPUs (Intel Xeon).", "r²SCAN single point (9 atoms, 605 k-points): 13 s on 16 vCPUs (AMD EPYC).", "Together these used 18 vCPU-minutes."]}}